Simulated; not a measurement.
{"formula": "K3Cd2SbO6", "space_group": "C2/m", "property": "point defect", "of": {"defect": "Sb on Cd's site"}, "method": {"name": "HSE06 supercell at one k-point, with the atoms held where r²SCAN left them after a search in PBEsol, and corrected for its size", "program": "VASP 6.6.1, with our DFT code for the band gap and the permittivities, and pydefect 0.10.1 for the correction"}, "notes": ["Charges from +3 to +1 were calculated, in a supercell of 60 atoms whose images lie 9.8 Å apart. There, at one mean-value k-point, away from Γ, VASP relaxed eleven defect structures with PBEsol, and then, with r²SCAN, the best at each charge that the defect held. A relaxation stops, often at its first step in the second functional, once it is predicted to gain under 4 meV more in the first or 8 meV in the second, and that gain is counted. One that runs out of steps may have up to 50 meV left. The size correction (after Kumagai and Oba) uses a static permittivity of 7.8 to 11.8 by axis.", "VASP then ran HSE06 on three of the defect's structures and on the perfect cell, with the atoms held. Those are the states that were stable in r²SCAN or might become so, and the hybrid hasn't tested any other charge. The valence-band top is the perfect cell's highest level, moved by r²SCAN's step from its k-point to the true top, and the gap of 3.3 eV is HSE06's by our DFT code. These values leave out spin–orbit coupling, which hardly changes the ground state's gap.", "Only the nearest neighbours are listed, so longer bonds may be left out.", "The remaining notes are on the crystal's structure and ground state.", "The gap of an oxide of Zn, Cd, In or tetravalent Sn in r²SCAN is often half the real one."], "caution": "Some of these results are doubtful; see the notes after them.", "structure": {"cell": {"a": 5.797, "b": 10.029, "c": 6.353, "beta": 107.64}, "sites": [["K", "2a", 0, 0, 0], ["K", "4g", 0, 0.324, 0], ["Cd", "4h", 0, 0.1659, 0.5], ["Sb", "2d", 0, 0.5, 0.5], ["O", "4i", 0.2735, 0, 0.6895], ["O", "8j", 0.2084, 0.3542, 0.6859]], "relaxed_in": "r²SCAN", "starting_structure": "a calculated one from the Alexandria database"}, "values": {"host_band_gap_eV": 3.33, "stable_charges": null, "transition_levels": [{"charges": "+3/+1", "above_valence_band_eV": 2.05, "below_conduction_band_eV": 1.28}, {"charges": "+1/0", "above_valence_band_eV": null, "below_conduction_band_eV": null}]}, "ground_state": {"method": "r²SCAN", "program": "our DFT code", "energy_above_hull_meV_per_atom": 0, "magnetic_order": "none"}, "notes_on_the_results": {"notes": ["The study in r²SCAN has these doubts. No charge more negative than +1 was calculated. The defect may rearrange again to take more carriers, so which of those are stable isn't known. The hybrid ran only on its structures, so a level beside a charge of 0 isn't settled here either.", "As the Fermi level rises through the gap, the defect's charge seems to go from +3 to +1, then 0. (+3/+1) lies 2.05 eV above the valence-band top and 1.28 eV below the conduction-band bottom. It takes more than one electron at once (negative U), and there the charge +2 lies 0.18 eV higher. (+1/0) is shallow: no supercell had that charge, and a hydrogen-like model with a calculated band mass of 0.34 free-electron masses binds it by roughly 0.047 eV. No negative state was found to be stable in the gap.", "Counting from the valence-band top, the study from r²SCAN's energies, in the same gap, has (+3/+1) at 2.01 eV; (+1/0) shallow, about 0.047 eV from the conduction-band bottom by a hydrogen-like model. Not all of that study's levels are settled.", "At a charge of +3, it has 6 O at 2.04 Å, where Cd had 6 O at 2.35 Å. At a charge of +1, it has 6 O at 2.30 Å, where Cd had 6 O at 2.35 Å.", "No run was made at a charge of 0, so a deeper state there isn't ruled out. No run was made at a negative charge, since the search stops where PBEsol shows no level of the defect's own for more electrons, so such a state isn't ruled out. No search was made for a distortion that traps its electron on the host's atoms, and one so light is taken to stay free.", "HSE06 often makes so wide a gap too narrow, by a few tenths of an eV or, in the widest, by over 2 eV, so levels may lie further from one edge or both than is given, and one just inside the true gap may be missed."], "on_the_method": {"known_error": "This sort of defect wasn't checked systematically, but donors' levels deeper than 0.1 eV were 0.3 eV from measured ones on average, and anion vacancies' 0.5 eV."}}, "run_times": {"this_property": ["Our DFT code, r²SCAN single point (12 atoms, 60 k-points): 20 s on 4 vCPUs (Intel Xeon Platinum 8259CL).", "Our DFT code, HSE06 single point with band energies (12 atoms, 63 k-points, bands at 4 k-points): 2.4 min on 16 vCPUs (Intel Xeon).", "Our DFT code, r²SCAN single point with band energies (12 atoms, 5×5×5 k-mesh, bands at 4 k-points): 20 s on 4 vCPUs (Intel Xeon).", "Our DFT code, r²SCAN DFPT Γ-point phonons, permittivity and Born charges with their ground state (12 atoms, 100 k-points, further k-points of its own for the field's response): 39 s on 16 vCPUs (Intel Xeon).", "pydefect, finite-size charge corrections, 17 runs: 1 to 3 s each on 4 vCPUs, summing to 32 s.", "Its runs, timed or not, include those on the perfect crystal, and the semilocal search for the defect's structures."]}}